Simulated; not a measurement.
{"formula": "PtSeO3", "space_group": "P2_1/m", "property": "orbital make-up of the electronic states", "method": {"name": "r²SCAN+rVV10, with Löwdin's projections of the states", "program": "our DFT code", "known_error": "In our tests on 61 crystals, our DFT code and VASP agreed within 0.05 eV on a centre and 1 point on a share nine times in ten, but another choice of orbitals often changes a share by 10 to 60% of itself, and typically moves a centre by 0.1 eV, or by 0.3 for an early metal's d and 0.7 for a metal's p."}, "notes": ["Our DFT code projects the states on free atoms' orbitals, made orthogonal by Löwdin's method, and our own script averages over energy, so counts and shares are approximate.", "A shell's centre is the mean energy of the middle 80% of its filled states, over all its element's atoms, and its marks are the means around their 10% and 90% points. Its count includes its share of the bonds, so a formally empty shell has one too.", "What a shell has below the lowest energy that is counted, as in the 2s bands of N, O and F, is left out, so its count can be short.", "Energies are from the valence-band top, and states are counted down to −12 eV. A shell may have gaps between its marks, so its centre is a mean and needn't be a level. Weight in a distant band can pull a mark far out, and the centre too.", "The shares of the highest filled and the lowest empty state are means over any states that are degenerate with them. Those within 0.3 eV can differ, since a flatter band nearby can outweigh that state.", "The rest of the states lies in shells that aren't named, such as most elements' outer s, or in no orbital, as between the atoms. Most metals' empty p shells aren't projected on, so their neighbours' counts and shares take in part of that weight.", "These states are calculated without spin–orbit coupling, which would split Pt 5d and Se 4p.", "The remaining notes are on the crystal's structure and ground state.", "In our tests on compounds of Rh, Ir, Pd, Pt or Au with oxygen or a halogen, the gap in r²SCAN+rVV10 was typically 30 to 50% narrower than HSE06's, which may itself be too wide."], "values": {"filled_shells": {"Pt 5d": {"electrons_per_atom": 8.3, "centre_eV": -1.83, "lower_mark_eV": -6.2, "upper_mark_eV": -0.5}, "Se 4p": {"electrons_per_atom": 2.1, "centre_eV": -6.13, "lower_mark_eV": -8.2, "upper_mark_eV": -1.9}, "O 2p": {"electrons_per_atom": 4.7, "centre_eV": -4.74, "lower_mark_eV": -7.9, "upper_mark_eV": -1.8}}, "shares_within_0.3_eV_of_the_valence_band_top_percent": {"Pt 5d": 65, "O 2p": 28, "Se 4p": 1, "the rest": 6}, "shares_within_0.3_eV_of_the_conduction_band_bottom_percent": {"Pt 5d": 41, "O 2p": 22, "Se 4p": 21, "the rest": 16}, "shares_of_the_highest_filled_state_percent": {"Pt 5d": 59, "O 2p": 37, "Se 4p": 1, "the rest": 3}, "shares_of_the_lowest_empty_state_percent": {"Pt 5d": 42, "Se 4p": 24, "O 2p": 17, "the rest": 17}}, "structure": {"cell": {"a": 4.091, "b": 6.773, "c": 5.256, "beta": 88.07}, "sites": [["Pt", "2a", 0, 0, 0], ["Se", "2e", 0.4951, 0.25, 0.6421], ["O", "2e", 0.2632, 0.25, 0.9481], ["O", "4f", 0.2672, 0.551, 0.3053]], "relaxed_in": "r²SCAN+rVV10", "starting_structure": "a calculated one from the Alexandria database"}, "ground_state": {"method": "r²SCAN+rVV10", "program": "our DFT code", "energy_above_hull_meV_per_atom": 79, "magnetic_order": "none"}, "run_times": {"this_property": ["Our DFT code, r²SCAN+rVV10 single point with density of states (10 atoms, 120 k-points, 1,232-point k-mesh for the density of states): 21 s on 16 vCPUs (AMD EPYC)."]}}